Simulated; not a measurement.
{"formula": "Nb2Te", "space_group": "P4/nmm", "property": "plasma frequency and Fermi velocity", "method": {"name": "r²SCAN+rVV10", "program": "Our DFT code and BoltzTraP2 26.3.1", "known_error": "In our tests on 28 metals, its plasma frequencies missed the measured ones by 13% in the median and were mostly too high, most of all in the magnets Fe and FeSn, at 1.7 and 2.6 times the measured."}, "notes": ["BoltzTraP2 interpolated the bands from 1020 irreducible k-points. The sums over the Fermi surface are at 300 K, without spin–orbit coupling. The plasma frequency is Drude's, unscreened. All electrons are taken to have one mean free path λ, which isn't calculated. Correlations that make electrons heavier are left out."], "values": {"plasma_frequency_eV": 2.5, "rms_fermi_velocity_1e5_m_per_s": 2.6, "resistivity_times_mean_free_path_1e-16_ohm_m2": 24.6, "lowest_plasma_frequency_eV": 1.78, "highest_plasma_frequency_eV": 2.79, "resistivity_times_mean_free_path_along_best_axis_1e-16_ohm_m2": 21.6, "resistivity_times_mean_free_path_along_worst_axis_1e-16_ohm_m2": 34.2}, "structure": {"origin_choice": 2, "cell": {"a": 3.48, "c": 10.7}, "sites": [["Nb", "2c", 0.25, 0.25, 0.0704], ["Nb", "2c", 0.25, 0.25, 0.7825], ["Te", "2c", 0.25, 0.25, 0.3528]], "relaxed_in": "r²SCAN+rVV10", "starting_structure": "a calculated one, made by putting other elements into a structure from the Materials Project or the Crystallography Open Database and relaxing it with the learned potential PET-OMat"}, "ground_state": {"method": "r²SCAN+rVV10", "program": "our DFT code", "energy_above_hull_meV_per_atom": 3, "magnetic_order": "none"}, "notes_on_the_results": {"notes": ["The plasma frequency is 2.79 eV in the ab plane and 1.78 along c, with a root mean square of 2.50.", "The resistivity times λ is 21.6 × 10⁻¹⁶ Ω m² in the ab plane and 34.2 along c, with a harmonic mean of 24.6.", "The remaining notes are on the crystal's structure and ground state.", "An estimate puts this formula's other structure higher. It rests on a stored DFT result in VASP's r²SCAN+rVV10, shifted by a fit to the scale of our DFT code's r²SCAN+rVV10. Only the shift depends on a structure that a learned potential relaxed."]}, "run_times": {"this_property": ["Our DFT code, r²SCAN+rVV10 single point with band energies (6 atoms, 384 k-points, bands at 72 k-points): 13 s on 4 vCPUs (AMD EPYC).", "Our DFT code, r²SCAN+rVV10 single point with band energies, 6 runs (6 atoms, 384 k-points): from 8 s (bands at 162 k-points) to 19 s (bands at 1,020 k-points) on 16 vCPUs (AMD EPYC), summing to 62 s.", "BoltzTraP2, band interpolation and Boltzmann transport, 4 runs (6 atoms): from 3 s (6 bands, 72 irreducible k-points) to 8 s (7 bands, 1,020 irreducible k-points) on 4 vCPUs (AMD EPYC), summing to 19 s.", "Together these used 19 vCPU-minutes."]}}